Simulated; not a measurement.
{"series": "Responses to fields and strains: ZrO2 with 2n Sc on cation sites and n anion vacancies, in a cell of 32 formula units, as a (111) film at -2% strain", "what_changes": "the number n", "about": "These values are gathered from the members' own records, and the series may have further members that aren't given here. A pair of members is compared in the methods that have both. The methods disagree on it if two put it in opposite orders, each by more than any stated margin, and it's otherwise too close to tell if one is within that margin. Signs are counted likewise. A percentage is null where the mean size is within the margin. Agreement between methods doesn't show that they're right.", "quantities": [{"quantity": "the polar phase's static permittivity normal to the film", "methods_and_checks": ["DFT, for one domain at 0 K, from structures that the learned potential PET-MAD proposed. Each functional has its own relaxations. Against measurements, the static permittivity of stress-free cells in r²SCAN+rVV10 had errors of −31 to +145% (8 values) in HfO2 and its alloys and −11 to +27% (6 values) in ZrO2 and its alloys."], "members": [{"member": "n = 0 (Zr32O64)", "r²SCAN+rVV10": 25.0, "r²SCAN": 25.9, "PBEsol": 26.3, "LDA": 24.5}, {"member": "n = 1 (Zr30Sc2O63)", "r²SCAN+rVV10": 24.3, "r²SCAN": 25.0, "PBEsol": 25.6, "LDA": 24.1}, {"member": "n = 2 (Zr28Sc4O62)", "note": "No value in r²SCAN+rVV10. It relaxed to a structure nearer to the tetragonal phase."}], "agreement": {"margin": 0.2, "all methods": {"on_each_member's_sign": {"agree": 2, "disagree": 0}, "on_each_pair's_order": {"agree": 1, "disagree": 0}}, "r²SCAN against r²SCAN+rVV10": {"on_each_member's_sign": {"agree": 2, "disagree": 0}, "on_each_pair's_order": {"agree": 1, "disagree": 0}, "mean_difference": 0.8, "mean_absolute_difference_as_percent_of_the_mean_size": 3.2, "mean_absolute_difference_in_changes_between_members_as_percent_of_their_mean_size": 28.6}, "PBEsol against r²SCAN+rVV10": {"on_each_member's_sign": {"agree": 2, "disagree": 0}, "on_each_pair's_order": {"agree": 1, "disagree": 0}, "mean_difference": 1.3, "mean_absolute_difference_as_percent_of_the_mean_size": 5.3, "mean_absolute_difference_in_changes_between_members_as_percent_of_their_mean_size": 0.0}, "LDA against r²SCAN+rVV10": {"on_each_member's_sign": {"agree": 2, "disagree": 0}, "on_each_pair's_order": {"agree": 1, "disagree": 0}, "mean_difference": -0.35, "mean_absolute_difference_as_percent_of_the_mean_size": 1.4, "mean_absolute_difference_in_changes_between_members_as_percent_of_their_mean_size": 42.9}}}, {"quantity": "the polar phase's e33, in C/m²", "methods_and_checks": ["DFT, for one domain at 0 K, from structures that the learned potential PET-MAD proposed. Each functional has its own relaxations. Signs are for an axis along the polarisation, as counted from the fluorite structure. This quantity wasn't checked against measurements in HfO2 or ZrO2."], "members": [{"member": "n = 0 (Zr32O64)", "r²SCAN+rVV10": -2.21, "r²SCAN": -1.94, "PBEsol": -2.08, "LDA": -2.4}, {"member": "n = 1 (Zr30Sc2O63)", "r²SCAN+rVV10": -1.89, "r²SCAN": -1.61, "PBEsol": -1.79, "LDA": -2.14}, {"member": "n = 2 (Zr28Sc4O62)", "note": "No value in r²SCAN+rVV10. It relaxed to a structure nearer to the tetragonal phase."}], "agreement": {"margin": 0.015, "all methods": {"on_each_member's_sign": {"agree": 2, "disagree": 0}, "on_each_pair's_order": {"agree": 1, "disagree": 0}}, "r²SCAN against r²SCAN+rVV10": {"on_each_member's_sign": {"agree": 2, "disagree": 0}, "on_each_pair's_order": {"agree": 1, "disagree": 0}, "mean_difference": 0.275, "mean_absolute_difference_as_percent_of_the_mean_size": 13.4, "mean_absolute_difference_in_changes_between_members_as_percent_of_their_mean_size": 3.1}, "PBEsol against r²SCAN+rVV10": {"on_each_member's_sign": {"agree": 2, "disagree": 0}, "on_each_pair's_order": {"agree": 1, "disagree": 0}, "mean_difference": 0.115, "mean_absolute_difference_as_percent_of_the_mean_size": 5.6, "mean_absolute_difference_in_changes_between_members_as_percent_of_their_mean_size": 9.4}, "LDA against r²SCAN+rVV10": {"on_each_member's_sign": {"agree": 2, "disagree": 0}, "on_each_pair's_order": {"agree": 1, "disagree": 0}, "mean_difference": -0.22, "mean_absolute_difference_as_percent_of_the_mean_size": 10.7, "mean_absolute_difference_in_changes_between_members_as_percent_of_their_mean_size": 18.8}}}, {"quantity": "the polar phase's d33 with its plane clamped, in pm/V", "methods_and_checks": ["DFT, for one domain at 0 K, from structures that the learned potential PET-MAD proposed. Each functional has its own relaxations. Signs are for an axis along the polarisation, as counted from the fluorite structure. This quantity wasn't checked against measurements in HfO2 or ZrO2."], "members": [{"member": "n = 0 (Zr32O64)", "r²SCAN+rVV10": -3.53, "r²SCAN": -3.79, "PBEsol": -3.43, "LDA": -3.14}, {"member": "n = 1 (Zr30Sc2O63)", "r²SCAN+rVV10": -3.05, "r²SCAN": -3.15, "PBEsol": -2.94, "LDA": -2.72}, {"member": "n = 2 (Zr28Sc4O62)", "note": "No value in r²SCAN+rVV10. It relaxed to a structure nearer to the tetragonal phase."}], "agreement": {"margin": 0.05, "all methods": {"on_each_member's_sign": {"agree": 2, "disagree": 0}, "on_each_pair's_order": {"agree": 1, "disagree": 0}}, "r²SCAN against r²SCAN+rVV10": {"on_each_member's_sign": {"agree": 2, "disagree": 0}, "on_each_pair's_order": {"agree": 1, "disagree": 0}, "mean_difference": -0.18, "mean_absolute_difference_as_percent_of_the_mean_size": 5.5, "mean_absolute_difference_in_changes_between_members_as_percent_of_their_mean_size": 33.3}, "PBEsol against r²SCAN+rVV10": {"on_each_member's_sign": {"agree": 2, "disagree": 0}, "on_each_pair's_order": {"agree": 1, "disagree": 0}, "mean_difference": 0.105, "mean_absolute_difference_as_percent_of_the_mean_size": 3.2, "mean_absolute_difference_in_changes_between_members_as_percent_of_their_mean_size": 2.1}, "LDA against r²SCAN+rVV10": {"on_each_member's_sign": {"agree": 2, "disagree": 0}, "on_each_pair's_order": {"agree": 1, "disagree": 0}, "mean_difference": 0.36, "mean_absolute_difference_as_percent_of_the_mean_size": 10.9, "mean_absolute_difference_in_changes_between_members_as_percent_of_their_mean_size": 12.5}}}, {"quantity": "the tetragonal phase's static permittivity normal to the film, with its fourfold axis at about 55° to the film's normal", "methods_and_checks": ["DFT, for one domain at 0 K, from structures that the learned potential PET-MAD proposed. Each functional has its own relaxations. Against measurements, the static permittivity of stress-free cells in r²SCAN+rVV10 had errors of −31 to +145% (8 values) in HfO2 and its alloys and −11 to +27% (6 values) in ZrO2 and its alloys."], "members": [{"member": "n = 0 (Zr32O64)", "r²SCAN+rVV10": 66.5, "r²SCAN": 67.0, "PBEsol": 71.1, "LDA": 49.6}, {"member": "n = 1 (Zr30Sc2O63)", "r²SCAN+rVV10": 65.1, "r²SCAN": 53.2, "PBEsol": 74.7, "LDA": 47.4}, {"member": "n = 2 (Zr28Sc4O62)", "r²SCAN+rVV10": 36.1, "r²SCAN": 38.6, "PBEsol": 39.2, "LDA": 33.4}], "agreement": {"margin": 0.5, "all methods": {"on_each_member's_sign": {"agree": 3, "disagree": 0}, "on_each_pair's_order": {"agree": 2, "disagree": 1}}, "r²SCAN against r²SCAN+rVV10": {"on_each_member's_sign": {"agree": 3, "disagree": 0}, "on_each_pair's_order": {"agree": 3, "disagree": 0}, "mean_difference": -2.97, "mean_absolute_difference_as_percent_of_the_mean_size": 8.9, "mean_absolute_difference_in_changes_between_members_as_percent_of_their_mean_size": 47.4}, "PBEsol against r²SCAN+rVV10": {"on_each_member's_sign": {"agree": 3, "disagree": 0}, "on_each_pair's_order": {"agree": 2, "disagree": 1}, "mean_difference": 5.77, "mean_absolute_difference_as_percent_of_the_mean_size": 10.3, "mean_absolute_difference_in_changes_between_members_as_percent_of_their_mean_size": 21.4}, "LDA against r²SCAN+rVV10": {"on_each_member's_sign": {"agree": 3, "disagree": 0}, "on_each_pair's_order": {"agree": 3, "disagree": 0}, "mean_difference": -12.4, "mean_absolute_difference_as_percent_of_the_mean_size": 22.2, "mean_absolute_difference_in_changes_between_members_as_percent_of_their_mean_size": 49.3}}}]}